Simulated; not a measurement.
{"formula": "SrGaS3", "space_group": "P-1", "property": "phonon spectrum", "method": {"name": "harmonic phonons by finite displacements in r²SCAN", "program": "The DFT code for the forces and phonopy 4.13 for the interpolation, with our own scripts for the force constants and sums", "known_error": "In our tests of r²SCAN on insulators without moments, the highest optical frequency at Γ, without any longitudinal shift, was typically 1.3% from the measured one (91 crystals) and the entropy at 298 K 1.2% (62), with nine in ten within about 6 and 4%, but one soft polar mode was 30% too low."}, "notes": ["The force constants are from frozen waves at 8 distinct wavevectors, on a superlattice that is at least 9 Å across.", "The LO–TO splitting is from Born charges and ε∞ found by perturbation theory with r²SCAN.", "On a superlattice under 10 Å across the displacements may be off by 5% or more, since it has few of the long waves on which they rest.", "The sums over the modes are given whether or not the crystal survives to each temperature, and leave out anharmonicity and thermal expansion.", "An instability between the calculated wavevectors could be missed, as could a weak one to a uniform strain.", "The Debye temperature is that of a Debye spectrum with the same mean frequency, and can lie far from the usual one, which rests on the sound waves.", "The dispersion's lines are in the reciprocal axes of the conventional cell, and run from Γ up to the wave that doubles the primitive cell. A point with * is interpolated, which is least sure for the lowest branches, and can make a real mode imaginary. At ζ = 0 the longitudinal modes have their shift for that direction. On a superlattice under 10 Å across, a low mode with * can be off by half or more, as one was in our test of HfVGe.", "Wavevectors q are in the reciprocal axes of the conventional cell.", "The remaining notes are on the crystal's structure and ground state.", "The gap in r²SCAN is typically 20 to 30% too narrow, by our tests."], "structure": {"cell": {"a": 4.59, "b": 7.247, "c": 7.345, "alpha": 81.73, "beta": 84.58, "gamma": 85.36}, "sites": [["Sr", "2i", 0.2412, 0.3371, 0.3013], ["Ga", "2i", 0.0532, 0.1333, 0.8158], ["S", "2i", 0.1812, 0.9199, 0.4417], ["S", "2i", 0.2345, 0.8357, 0.9166], ["S", "2i", 0.288, 0.386, 0.7034]], "relaxed_in": "r²SCAN", "starting_structure": "a calculated one from the Alexandria database"}, "values": {"has_imaginary_modes": false, "highest_frequency_cm-1": 438, "optical_frequencies_at_gamma_cm-1": [71, 82, 88, 98, 103, 106, 114, 125, 142, 143, 148, 164, 167, 175, 176, 192, 196, 222, 274, 301, 317, 349, 350, 372, 374, 398, 436], "frequencies_at_zone_boundary_cm-1": {"q = (0, 1/2, 1/2)": [31, 50, 69, 75, 76, 82, 91, 100, 111, 122, 131, 133, 144, 145, 162, 170, 172, 178, 201, 210, 220, 274, 312, 327, 333, 360, 365, 387, 414, 436], "q = (1/2, 1/2, 1/2)": [38, 44, 66, 72, 82, 96, 106, 108, 112, 115, 117, 138, 142, 149, 163, 174, 176, 180, 196, 211, 213, 278, 315, 316, 331, 350, 364, 388, 402, 434], "q = (0, 0, 1/2)": [39, 50, 56, 64, 71, 80, 88, 111, 113, 118, 118, 133, 147, 151, 164, 171, 174, 180, 192, 212, 223, 280, 313, 326, 340, 366, 367, 393, 396, 435], "q = (1/2, 0, 1/2)": [43, 43, 57, 78, 90, 92, 98, 100, 103, 114, 115, 139, 143, 156, 166, 171, 174, 185, 200, 210, 211, 284, 314, 317, 332, 354, 371, 373, 398, 435], "q = (0, 1/2, 0)": [45, 50, 58, 74, 74, 85, 90, 98, 113, 121, 132, 133, 142, 145, 158, 171, 174, 182, 193, 211, 223, 274, 300, 319, 346, 350, 370, 402, 408, 438], "q = (1/2, 1/2, 0)": [48, 63, 68, 78, 81, 89, 94, 97, 106, 111, 119, 137, 147, 151, 162, 174, 179, 188, 189, 203, 217, 289, 297, 317, 339, 346, 370, 375, 409, 435], "q = (1/2, 0, 0)": [51, 73, 74, 81, 82, 84, 98, 103, 113, 113, 125, 128, 137, 138, 159, 175, 180, 190, 192, 203, 217, 290, 298, 316, 338, 352, 370, 385, 393, 436]}, "dispersion_cm-1": {"(ζ, 0, 0)": {"ζ = 0": [0, 0, 0, 71, 85, 88, 97, 103, 106, 114, 125, 142, 143, 148, 165, 167, 176, 193, 194, 214, 222, 277, 301, 318, 349, 357, 372, 388, 398, 436], "ζ = 1/4*": [36, 43, 68, 74, 79, 89, 94, 96, 107, 112, 124, 135, 144, 146, 162, 175, 181, 187, 195, 207, 219, 283, 299, 316, 345, 354, 372, 385, 396, 435], "ζ = 1/2": [51, 73, 74, 81, 82, 84, 98, 103, 113, 113, 125, 128, 137, 138, 159, 175, 180, 190, 192, 203, 217, 290, 298, 316, 338, 352, 370, 385, 393, 436]}, "(0, ζ, 0)": {"ζ = 0": [0, 0, 0, 71, 82, 88, 97, 103, 111, 116, 125, 143, 143, 153, 167, 171, 176, 181, 193, 212, 222, 274, 301, 318, 349, 353, 372, 398, 408, 436], "ζ = 1/4*": [24, 32, 51, 70, 76, 89, 91, 98, 114, 117, 132, 138, 143, 149, 161, 172, 174, 183, 193, 211, 223, 274, 300, 319, 348, 351, 371, 400, 408, 437], "ζ = 1/2": [45, 50, 58, 74, 74, 85, 90, 98, 113, 121, 132, 133, 142, 145, 158, 171, 174, 182, 193, 211, 223, 274, 300, 319, 346, 350, 370, 402, 408, 438]}, "(0, 0, ζ)": {"ζ = 0": [0, 0, 0, 71, 84, 88, 97, 103, 107, 118, 125, 143, 143, 148, 167, 169, 176, 179, 193, 214, 222, 289, 301, 326, 349, 358, 372, 389, 398, 436], "ζ = 1/4*": [26, 29, 46, 69, 80, 84, 88, 101, 110, 120, 125, 134, 147, 150, 166, 170, 176, 182, 190, 213, 223, 284, 307, 326, 344, 362, 370, 391, 397, 435], "ζ = 1/2": [39, 50, 56, 64, 71, 80, 88, 111, 113, 118, 118, 133, 147, 151, 164, 171, 174, 180, 192, 212, 223, 280, 313, 326, 340, 366, 367, 393, 396, 435]}}, "density_of_states": {"bin_width_cm-1": 25, "percent_of_modes": [0, 5, 7, 12, 11, 10, 8, 9, 7, 0, 0, 3, 6, 4, 6, 4, 2, 3]}, "mean_frequency_cm-1": 196, "mean_frequency_by_element_cm-1": {"Sr": 100, "Ga": 182, "S": 232}, "debye_temperature_of_the_mean_frequency_K": 375, "widest_gap_cm-1": 47, "branch_groups": [{"branches": 21, "range_cm-1": [0, 226], "kinetic_energy_percent": {"S": 51, "Sr": 28, "Ga": 21}}, {"branches": 8, "range_cm-1": [273, 419], "kinetic_energy_percent": {"S": 80, "Ga": 20}}, {"branches": 1, "range_cm-1": [434, 438], "kinetic_energy_percent": {"S": 99}}], "zero_point_energy_meV_per_atom": 36.4, "vibrational_free_energy_meV_per_atom": {"50 K": 36, "100 K": 32, "200 K": 13, "298 K": -16, "600 K": -146, "1000 K": -378}, "vibrational_entropy_J_per_K_mol_atoms": {"50 K": 4.1, "100 K": 11.5, "200 K": 23.8, "298 K": 32.5, "600 K": 49.1, "1000 K": 61.6}, "isochoric_heat_capacity_J_per_K_mol_atoms": {"50 K": 7.3, "100 K": 14.4, "200 K": 20.6, "298 K": 22.7, "600 K": 24.3, "1000 K": 24.7}, "isochoric_specific_heat_at_298_K_J_per_g_K": 0.448, "mean_on_site_force_constant_N_per_m": {"Sr": 62, "Ga": 187, "S": 126}, "rms_displacement_along_one_axis_at_298_K_Å": {"Sr": 0.131, "Ga": 0.111, "S": 0.125}, "rms_displacement_along_one_axis_at_0_K_Å": {"Sr": 0.049, "Ga": 0.045, "S": 0.057}, "rms_displacement_by_axis_at_298_K_Å": {"Sr": {"a": 0.128, "b": 0.118, "c": 0.147}, "Ga": {"a": 0.129, "b": 0.103, "c": 0.099}, "S": {"a": 0.13, "b": 0.12, "c": 0.125}}}, "ground_state": {"method": "r²SCAN", "program": "dft", "energy_above_hull_meV_per_atom": 81, "magnetic_order": "none"}, "notes_on_the_results": {"notes": ["The optical frequencies at Γ are without the shift of the longitudinal modes, which takes none above the highest.", "The zone's boundary is listed only where a wave doubles the cell. The softest mode there has 48% of its kinetic energy on Sr, 37% on S and 15% on Ga. S moves furthest."]}, "run_times": {"this_property": ["r²SCAN single point, 33 runs (10 atoms, 64 k-points): 23 to 48 s each on 4 vCPUs (Intel Xeon), summing to 20 min.", "r²SCAN single point, 112 runs (20 atoms, 32 k-points): 6 to 26 s each on 16 vCPUs, summing to 27 min.", "r²SCAN DFPT permittivity and Born charges with their ground state (10 atoms, 45 k-points, further k-points of its own for the field's response): 17 s on 16 vCPUs (AMD EPYC).", "phonopy, phonon spectrum and thermal properties from given force constants (10 atoms): 3 s on 4 vCPUs (Intel Xeon).", "phonopy, phonon density of states from given force constants (10 atoms): 2 s on 4 vCPUs (Intel Xeon).", "phonopy, phonon dispersion from given force constants (10 atoms): 1 s on 4 vCPUs (Intel Xeon).", "Together these used 8.6 vCPU-hours."]}}